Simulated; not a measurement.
{"formula": "CrGeOS", "space_group": "Amm2", "property": "relaxed structure and formation energy", "method": {"name": "r²SCAN+rVV10", "program": "dft", "known_error": "On layered crystals in our tests, it missed measured formation enthalpies by 0.08 eV per atom and volumes by 1.9% on average. Its competing phases and elements may have used any of our builds. Put on one zero, their energies agreed within 0.13 meV per atom in nine of ten, but about one magnetic run in fifty ended in another state."}, "notes": ["A learned potential took the relaxation's first steps, and DFT finished it. No distortion of lower symmetry was looked for, except any that an order of spins or orbitals brings, so the crystal may be unstable against one.", "The hull is built from a list of measured and predicted phases of these elements, in the same method. Most of those were relaxed by a learned potential and then loosely by DFT, which in a few left the potential's cell as it was.", "In our tests the cohesive energies of 22 transition metals missed by 0.4 eV per atom on average, and a compound carries its elements' errors in proportion.", "The states at the Fermi level are averaged over about 0.1 eV.", "Without a U, r²SCAN+rVV10 can turn an insulating sulfide or selenide with moments into a metal, as r²SCAN did GaV₄S₈ in our tests, though most such metals had no gap in HSE06 either.", "r²SCAN+rVV10 can give a metal moments that are too large, or that the real one lacks, and can choose the wrong order."], "caution": "Some of these results are doubtful; see the notes after them.", "structure": {"cell": {"a": 2.843, "b": 3.004, "c": 15.08}, "sites": [["Cr", "2a", 0, 0, 0], ["Ge", "2b", 0.5, 0, 0.2107], ["O", "2b", 0.5, 0, 0.089], ["S", "2b", 0.5, 0, 0.4207]], "relaxed_in": "r²SCAN+rVV10", "before_relaxation": {"source": "a calculated one from the Alexandria database", "space_group": "Amm2", "cell": {"a": 2.984, "b": 3.164, "c": 15.493}, "sites": [["Cr", "2a", 0, 0, 0], ["Ge", "2b", 0.5, 0, 0.2065], ["O", "2b", 0.5, 0, 0.0882], ["S", "2b", 0.5, 0, 0.4222]]}}, "values": {"formation_energy_eV_per_atom": -0.874, "energy_above_hull_meV_per_atom": 458, "cohesive_energy_eV_per_atom": 4.31, "band_gap_eV": 0.0, "states_at_fermi_level_per_eV_per_atom": 0.21, "unenhanced_sommerfeld_coefficient_mJ_per_K2_per_mol_of_atoms": 0.49, "density_g_per_cm3": 4.45, "volume_Å3_per_atom": 16.1, "magnetic_order": "antiferromagnetic", "kind_of_order_is_decided_in_this_method": true, "net_moment_μB_per_formula_unit": 0.0, "dimensions_of_bonding": 2, "is_polar": true, "nearest_neighbours_Å": {"Ge–O": 1.83, "Cr–O": 1.96, "Cr–S": 2.39}, "neighbours": {"Cr": "2 O at 1.96 Å (93° apart), 4 S at 2.39 Å and 4 Cr (2 at 2.84 and 2 at 3.00 Å) [CrO₂S₄ trigonal prism]", "Ge": "1 O at 1.83 Å and 2 Ge at 2.84 Å", "O": "1 Ge at 1.83 Å and 2 Cr at 1.96 Å", "S": "4 Cr at 2.39 Å and 2 S at 2.84 Å"}, "shortest_distances_of_other_pairs_Å": {"Cr–Ge": 3.48}, "lowest_mixture_of_other_formulas": [{"formula": "Cr2O3", "space_group": "R-3c", "share_of_atoms": 0.417, "formation_energy_eV_per_atom": -2.488, "structure_is_from": "the Materials Project"}, {"formula": "Cr2S3", "space_group": "R-3", "share_of_atoms": 0.208, "formation_energy_eV_per_atom": -1.059, "structure_is_from": "the Materials Project"}, {"formula": "GeS2", "space_group": "I-42d", "share_of_atoms": 0.188, "formation_energy_eV_per_atom": -0.399, "structure_is_from": "the Materials Project"}, {"formula": "Ge", "share_of_atoms": 0.188}], "energy_above_that_mixture_meV_per_atom": 458}, "notes_on_the_results": {"notes": ["Through its 2 O and 4 S, Cr shares faces with 2 Cr, edges with 2 Cr, and corners with 4 Cr (Cr–S–Cr 120°). That count leaves out Ge.", "The strongest bonds, judged by their lengths, form layers, and the shortest contact between those is Ge–S at 3.17 Å.", "The formation energy is relative to antiferromagnetic bcc Cr, diamond Ge, O₂ molecules and orthorhombic S₈.", "Another structure of this formula, one from Alexandria in space group Cm, lies 71 meV per atom below the crystal. That structure has a formation energy of −0.946 eV per atom and 17.1 Å³ per atom, and is listed with 4 atoms in its primitive cell. On its own mesh of k-points, that structure's gap is 0.6 eV in r²SCAN+rVV10 (a full calculation may find another magnetic order, and a gap that differs by about 1 eV).", "In its magnetic order, a distortion strains the crystal by up to 0.6% and shifts atoms by up to 0.03 Å, which is averaged out in the structure that is given.", "Its electrons could fill whole bands, but these overlap the next by at least 1.43 eV."]}, "run_times": {"relaxation_and_ground_state": ["The learned potential PET-OMat, first guess at the structure, which DFT may not use (4 atoms): 17 s on 4 vCPUs (AMD EPYC).", "r²SCAN+rVV10 single point, 9 runs (4 atoms): from 10 s (720 k-points, light settings) to 20 s (960 k-points, spin-polarised, light settings) on 4 vCPUs (AMD EPYC), summing to 2.2 min.", "r²SCAN+rVV10 single point, 9 runs (spin-polarised, light settings): from 4 s (8 atoms, 352 k-points) to 16 s (16 atoms, 240 k-points) on 16 vCPUs (AMD EPYC), summing to 88 s.", "r²SCAN+rVV10 relaxation, 5 runs (spin-polarised): from 14 s (4 atoms, 528 k-points, 8 steps) to 41 s (4 atoms, 3,250 k-points, 6 steps) on 16 vCPUs (AMD EPYC), summing to 2.2 min.", "r²SCAN+rVV10 single point with band energies (8 atoms, 720 k-points, bands at 501 k-points, spin-polarised): 32 s on 16 vCPUs (AMD EPYC).", "Together these used 77 vCPU-minutes."]}}